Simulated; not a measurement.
{"material": "amorphous SiO₂/largely crystalline HfO₂ with an oxide layer of 75% Ba and 25% Lu", "family": "dipole layers between amorphous silica and largely crystalline hafnia", "design": {"dopant": "Ba", "codopant": "Lu", "share": 25}, "added_cations_1e14_per_cm2": {"Ba": 5.44, "Lu": 1.81}, "method": "Learned potentials made this structure. NEP89 quenched the two films, and PET-MAD relaxed them, and then, with every mass set to 25 u, melted the middle of the stack at 5000 K, held it at 3200 K for 4.5 ps, cooled it to 1400 K in 9 ps and then to 100 K, and relaxed it. r²SCAN at 500 eV (PAW, Γ point, dipole correction) then relaxed it for up to 12 steps, towards 0.12 eV/Å. Atoms tagged 0 stayed where the potentials put them, and those tagged 2 moved as one body. The undoped stacks' and crystalline oxides' values were calculated beforehand in the DFT code, with the same PAW files. A threshold shift is the vacuum step of a blank, which is the same stack with a layer of HfO₂, less this stack's.", "check_against_measurements": "This method missed its check: for six elements, differences between mean shifts were 0.32 V off, where 0.25 was allowed and predicting no change gives 0.44. That supports a large change's direction, and not its size. The other quantities are unchecked. No measured shift was compared for Ba. No measured shift was compared for Lu.", "limits": "There is no silicon channel, gate metal or fixed charge, and the layer was put at the interface by hand. The potentials have no explicit long-range electrostatics. PET-MAD's energies favour large dipoles more than r²SCAN's do, so it probably exaggerates differences between layers. The slab's free faces can set its gap. The melt's height is fixed by an assumed volume for each oxide, which the added thickness mostly repeats.", "note": "This is one small glass. Its step scatters from glass to glass by 0.6 to 1.2 V, depending on the layer, so only the mean of many is a prediction. A state's shares are as the DFT code divides it among the atoms, and another division would give other shares.", "zero_of_the_shifts": "The blank only adds HfO₂ to HfO₂, which should shift nothing, yet its vacuum step lies 0.26 ± 0.05 V from that of the stack with no layer, for an unknown cause. So the zero of these shifts is unsure by about that much, and those from the blank were mostly more negative than the measured ones.", "threshold_shift_of_all_cells_V": {"mean": -1.091, "standard_error": 0.083, "cells": 128, "mean_from_the_stack_with_no_layer": -0.827}, "r2SCAN": {"vacuum_step_hafnia_less_silica_eV": -0.715, "slab_gap_eV": 3.912, "highest_filled_state_shares": {"O": 0.88, "Si": 0.01, "Hf": 0.02, "Ba": 0.01, "Lu": 0.09}, "lowest_empty_state_shares": {"O": 0.6, "Si": 0.09, "Hf": 0.04, "Ba": 0.25, "Lu": 0.02}, "threshold_shift_V": -0.878, "largest_force_left_eV_per_angstrom": 0.05, "dopants": {"Ba": {"effective_coordination_number": 4.63, "oxygen_bond_angstrom": 2.638, "share_of_its_oxygens_on_Si": 0.25, "share_of_its_oxygens_on_Hf": 0.71}, "Lu": {"effective_coordination_number": 5.25, "oxygen_bond_angstrom": 2.213, "share_of_its_oxygens_on_Si": 0.11, "share_of_its_oxygens_on_Hf": 0.78}}, "Si_O_Si_bridges": 45, "oxygens_on_one_Si": 6, "O_O_bonds": 0}, "structure_from_the_learned_potentials": {"cell_angstrom": [10.5, 10.5, 29.0], "elements": "O O O Si O Si O Si O O O Si Si O Si O Si O O Si O O O Si Si O O O Si Si O Si O Si O Si O Si O Si O O Si O Si O O O O Si O O O O O O O O O O Si O Si O Si O O O O O Si O O O O O Hf O Hf Hf Hf Hf O O O O Hf O O Hf O O Hf O O Hf O O Hf O O O Hf O O O O Hf O Hf Hf O O O Hf O Hf O Hf O Hf O O Hf O O O O O O O O O O Hf Hf O Hf O Hf O O Hf O O Ba Lu O Ba O O Ba Ba O Ba O O O Ba O Lu", "tags": "00010110010111000001011011011100011010101001101101001010110000110101000111112111221121212222221222112111212122122211121211122221211211212212211211111111111111111", "positions_angstrom": [[5.747, 2.725, 7.347], [1.735, 3.892, 5.378], [0.318, 4.396, 7.525], [6.283, 3.025, 8.826], [6.294, 5.914, 7.207], [4.544, 3.642, 11.133], [1.427, 3.712, 9.701], [0.259, 4.372, 5.898], [9.318, 0.576, 5.117], [0.956, 4.593, 12.102], [5.131, 6.697, 5.111], [9.824, 8.554, 11.008], [0.633, 4.952, 9.007], [10.014, 9.988, 11.836], [8.843, 1.992, 5.777], [10.344, 5.91, 5.494], [7.461, 5.685, 8.309], [9.013, 8.357, 5.757], [1.593, 8.544, 7.481], [6.746, 7.886, 10.474], [6.5, 4.325, 5.156], [5.666, 8.829, 9.56], [10.301, 7.226, 11.865], [5.953, 2.95, 5.758], [1.597, 7.943, 8.968], [6.198, 7.711, 11.951], [3.918, 0.04, 8.344], [0.626, 1.965, 11.663], [10.139, 5.577, 11.715], [4.305, 8.928, 8.688], [9.634, 3.344, 5.287], [9.035, 6.769, 5.959], [1.346, 0.962, 8.149], [1.529, 3.288, 11.261], [6.266, 0.217, 11.884], [6.416, 5.857, 5.578], [0.381, 8.61, 9.781], [2.049, 9.017, 5.998], [6.845, 1.787, 9.713], [10.226, 0.905, 8.18], [7.026, 6.507, 9.63], [4.352, 7.884, 7.45], [3.193, 3.701, 6.107], [1.505, 6.329, 8.929], [8.872, 5.438, 14.376], [0.735, 9.336, 5.141], [3.022, 8.459, 9.635], [3.093, 2.811, 11.476], [9.304, 1.963, 7.346], [6.832, 1.592, 11.352], [8.743, 6.346, 7.531], [9.842, 10.011, 7.453], [2.074, 2.348, 15.265], [4.4, 3.028, 5.194], [8.928, 5.162, 12.68], [3.531, 5.275, 6.588], [4.924, 3.522, 9.556], [5.78, 2.785, 11.889], [7.236, 1.981, 5.442], [2.794, 10.474, 6.106], [9.833, 9.723, 5.853], [7.792, 6.409, 5.003], [9.813, 1.046, 11.294], [8.425, 1.703, 11.853], [3.943, 6.858, 6.214], [9.736, 0.968, 9.696], [7.516, 4.09, 8.626], [9.929, 5.285, 10.095], [2.828, 7.73, 5.4], [3.059, 2.506, 7.229], [2.815, 0.906, 7.458], [8.276, 8.549, 10.547], [5.639, 8.119, 20.307], [7.696, 2.407, 17.987], [2.167, 2.816, 20.425], [5.445, 5.556, 19.636], [0.431, 5.592, 23.566], [2.195, 8.123, 20.347], [1.708, 4.304, 15.112], [0.339, 1.209, 19.93], [2.182, 8.257, 22.462], [7.429, 5.593, 23.566], [2.414, 5.597, 19.851], [0.499, 0.021, 18.208], [7.431, 6.846, 21.983], [3.781, 7.882, 18.16], [9.18, 8.256, 22.464], [6.944, 7.601, 18.052], [7.428, 4.122, 22.178], [5.677, 3.006, 22.468], [0.429, 9.372, 22.179], [9.178, 4.445, 23.994], [7.431, 0.341, 23.572], [7.428, 1.595, 21.991], [3.62, 2.839, 18.294], [0.43, 0.34, 23.573], [5.684, 9.694, 23.994], [2.18, 4.443, 23.996], [2.003, 4.019, 18.697], [5.413, 9.489, 16.226], [7.432, 9.374, 22.175], [7.92, 5.115, 18.638], [7.254, 6.621, 19.735], [9.155, 0.202, 20.101], [5.675, 1.638, 23.945], [6.923, 10.383, 18.701], [2.178, 6.886, 23.934], [0.578, 6.844, 19.774], [5.68, 6.888, 23.936], [3.928, 5.593, 23.564], [9.291, 3.717, 18.315], [3.926, 4.12, 22.176], [9.178, 9.692, 23.997], [9.181, 1.636, 23.945], [2.232, 9.483, 18.56], [9.172, 7.522, 20.117], [5.571, 9.073, 18.168], [2.177, 1.633, 23.947], [4.183, 0.526, 15.712], [5.677, 4.447, 23.99], [3.817, 1.601, 19.86], [5.698, 2.331, 20.267], [4.412, 5.107, 11.612], [2.178, 3.003, 22.471], [0.429, 6.845, 21.981], [3.93, 6.846, 21.981], [2.182, 9.691, 23.992], [3.167, 5.41, 14.493], [9.182, 6.886, 23.938], [4.15, 0.001, 18.673], [2.141, 4.924, 16.919], [0.43, 1.593, 21.989], [0.626, 2.524, 18.378], [2.145, 0.284, 20.132], [9.178, 3.005, 22.47], [3.982, 6.834, 19.911], [3.927, 1.594, 21.989], [5.682, 8.257, 22.462], [0.144, 5.092, 18.934], [3.932, 0.34, 23.572], [3.934, 9.373, 22.178], [9.194, 2.791, 20.226], [7.545, 1.384, 19.807], [0.43, 4.12, 22.179], [2.465, 10.173, 16.579], [3.746, 0.005, 11.692], [0.559, 1.321, 16.423], [7.84, 4.252, 14.886], [9.038, 9.047, 17.578], [0.919, 7.868, 18.082], [10.462, 5.339, 14.806], [7.147, 9.231, 13.9], [5.665, 4.094, 17.508], [5.714, 1.858, 15.702], [2.433, 7.514, 15.773], [8.182, 6.884, 14.6], [3.968, 10.214, 14.016], [9.772, 3.135, 16.434], [5.726, 5.592, 13.513], [9.174, 0.52, 15.637], [7.902, 2.211, 15.764]]}, "structure_after_r2SCAN": {"cell_angstrom": [10.5, 10.5, 29.0], "elements": "O O O Si O Si O Si O O O Si Si O Si O Si O O Si O O O Si Si O O O Si Si O Si O Si O Si O Si O Si O O Si O Si O O O O Si O O O O O O O O O O Si O Si O Si O O O O O Si O O O O O Hf O Hf Hf Hf Hf O O O O Hf O O Hf O O Hf O O Hf O O Hf O O O Hf O O O O Hf O Hf Hf O O O Hf O Hf O Hf O Hf O O Hf O O O O O O O O O O Hf Hf O Hf O Hf O O Hf O O Ba Lu O Ba O O Ba Ba O Ba O O O Ba O Lu", "tags": "00010110010111000001011011011100011010101001101101001010110000110101000111112111221121212222221222112111212122122211121211122221211211212212211211111111111111111", "positions_angstrom": [[5.747, 2.725, 7.347], [1.735, 3.892, 5.378], [0.318, 4.396, 7.525], [6.275, 3.042, 8.824], [6.294, 5.914, 7.207], [4.564, 3.715, 11.122], [1.468, 3.756, 9.704], [0.259, 4.372, 5.898], [9.318, 0.576, 5.117], [0.949, 4.653, 12.093], [5.131, 6.697, 5.111], [9.838, 8.617, 10.976], [0.649, 4.97, 8.999], [10.002, 10.044, 11.831], [8.843, 1.992, 5.777], [10.344, 5.91, 5.494], [7.461, 5.685, 8.309], [9.013, 8.357, 5.757], [1.593, 8.544, 7.481], [6.776, 7.942, 10.435], [6.5, 4.325, 5.156], [5.715, 8.873, 9.493], [10.324, 7.274, 11.786], [5.953, 2.95, 5.758], [1.619, 7.969, 8.979], [6.192, 7.849, 11.9], [3.918, 0.04, 8.344], [0.655, 2.014, 11.644], [10.133, 5.631, 11.667], [4.325, 8.934, 8.679], [9.634, 3.344, 5.287], [9.035, 6.769, 5.959], [1.346, 0.962, 8.149], [1.558, 3.346, 11.272], [6.319, 0.311, 11.87], [6.416, 5.857, 5.578], [0.435, 8.703, 9.78], [2.049, 9.017, 5.998], [6.852, 1.808, 9.694], [10.226, 0.905, 8.18], [7.037, 6.532, 9.62], [4.352, 7.884, 7.45], [3.193, 3.701, 6.107], [1.505, 6.358, 8.924], [8.791, 5.703, 14.233], [0.735, 9.336, 5.141], [3.057, 8.452, 9.632], [3.121, 2.878, 11.487], [9.304, 1.963, 7.346], [6.872, 1.685, 11.336], [8.743, 6.346, 7.531], [9.842, 10.011, 7.453], [2.041, 2.814, 15.126], [4.4, 3.028, 5.194], [8.872, 5.264, 12.575], [3.531, 5.275, 6.588], [4.916, 3.546, 9.539], [5.832, 2.887, 11.85], [7.236, 1.981, 5.442], [2.794, 10.474, 6.106], [9.833, 9.723, 5.853], [7.792, 6.409, 5.003], [9.834, 1.107, 11.289], [8.465, 1.812, 11.824], [3.943, 6.858, 6.214], [9.749, 0.994, 9.692], [7.516, 4.09, 8.626], [9.929, 5.293, 10.056], [2.828, 7.73, 5.4], [3.059, 2.506, 7.229], [2.815, 0.906, 7.458], [8.309, 8.594, 10.464], [5.648, 8.6, 20.24], [7.718, 2.86, 17.931], [2.167, 3.31, 20.35], [5.458, 6.043, 19.559], [0.446, 6.075, 23.503], [2.215, 8.61, 20.282], [1.652, 4.751, 14.995], [0.382, 1.723, 19.868], [2.196, 8.74, 22.399], [7.444, 6.076, 23.503], [2.427, 6.077, 19.766], [0.565, 0.527, 18.159], [7.446, 7.328, 21.92], [3.809, 8.361, 18.111], [9.195, 8.739, 22.402], [6.981, 8.088, 17.998], [7.443, 4.604, 22.116], [5.692, 3.488, 22.406], [0.444, 9.854, 22.116], [9.193, 4.928, 23.931], [7.446, 0.824, 23.509], [7.443, 2.078, 21.928], [3.634, 3.342, 18.232], [0.445, 0.823, 23.51], [5.699, 10.176, 23.931], [2.195, 4.926, 23.933], [2.01, 4.507, 18.604], [5.474, 9.915, 16.202], [7.447, 9.857, 22.112], [7.932, 5.581, 18.568], [7.273, 7.085, 19.667], [9.192, 0.704, 20.009], [5.69, 2.12, 23.882], [6.914, 10.874, 18.715], [2.193, 7.368, 23.871], [0.598, 7.313, 19.712], [5.694, 7.371, 23.873], [3.943, 6.076, 23.502], [9.311, 4.192, 18.228], [3.941, 4.603, 22.113], [9.193, 10.175, 23.934], [9.196, 2.118, 23.882], [2.265, 9.976, 18.527], [9.186, 7.995, 20.053], [5.593, 9.548, 18.167], [2.192, 2.116, 23.884], [4.236, 0.904, 15.649], [5.692, 4.93, 23.928], [3.83, 2.103, 19.795], [5.713, 2.836, 20.197], [4.397, 5.192, 11.544], [2.192, 3.486, 22.408], [0.444, 7.327, 21.918], [3.945, 7.328, 21.918], [2.197, 10.174, 23.929], [3.088, 5.88, 14.371], [9.197, 7.369, 23.875], [4.164, 0.502, 18.599], [2.088, 5.387, 16.806], [0.444, 2.076, 21.926], [0.645, 3.018, 18.286], [2.179, 0.776, 20.095], [9.193, 3.488, 22.407], [3.994, 7.305, 19.861], [3.942, 2.077, 21.926], [5.697, 8.74, 22.399], [0.151, 5.578, 18.85], [3.947, 0.823, 23.509], [3.949, 9.856, 22.115], [9.22, 3.288, 20.155], [7.565, 1.89, 19.769], [0.445, 4.603, 22.116], [2.493, 10.642, 16.502], [3.822, 0.062, 11.634], [0.596, 1.767, 16.335], [7.76, 4.564, 14.815], [9.062, 9.595, 17.687], [0.939, 8.352, 18.039], [10.38, 5.714, 14.641], [7.158, 9.458, 13.932], [5.707, 4.535, 17.457], [5.697, 2.29, 15.674], [2.476, 7.948, 15.801], [8.066, 7.134, 14.36], [4.043, 10.541, 13.964], [9.763, 3.565, 16.347], [5.614, 5.836, 13.487], [9.216, 0.898, 15.602], [7.906, 2.569, 15.736]]}, "run_times": ["melt and quench of 2 cells with the learned potential PET-MAD, 64 runs (161 atoms): 1,954 to 5,116 s each on 4 vCPUs (AMD EPYC, Intel Xeon).", "r²SCAN relaxation, 128 runs (161 atoms): 110 to 1,022 s each on 16 vCPUs (AMD EPYC, Intel Xeon).", "HSE06 single point, 4 runs (161 atoms): 421 to 685 s each on 16 vCPUs (AMD EPYC, Intel Xeon)."]}